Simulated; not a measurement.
{"formula": "YIr2Ga2", "space_group": "I4/mmm", "property": "Bader charges", "method": {"name": "r²SCAN, with Bader's analysis of the density", "program": "our DFT code", "known_error": "In our tests on over 100 crystals, our DFT code's and VASP's mean charges of an element differed by 0.01 e in the median, and by about 0.3 e at most, in perchlorates, where our DFT code's match a calculation with all the electrons."}, "notes": ["A Bader charge is not an oxidation state: in a salt it's usually smaller, and in an alloy it also counts how the atoms share the space.", "Our own script averages the atoms' charges, and gives any maximum of the density on a bond between two like atoms of a non-metal or metalloid to those atoms.", "Electrons between the atoms, as in an electride, count as an atom's unless the density has a maximum there.", "The values leave out spin–orbit coupling."], "caution": "The crystal's structure or ground state is in some doubt; see the notes after the results.", "structure": {"cell": {"a": 4.228, "c": 9.908}, "sites": [["Y", "2a", 0, 0, 0], ["Ir", "4d", 0, 0.5, 0.25], ["Ga", "4e", 0, 0, 0.3755]], "relaxed_in": "r²SCAN", "starting_structure": "a calculated one from the Alexandria database"}, "values": {"mean_charges_e": {"Y": 1.85, "Ir": -1.12, "Ga": 0.19}, "mean_basin_volumes_Å3": {"Y": 15.3, "Ir": 22.2, "Ga": 14.4}}, "ground_state": {"method": "r²SCAN", "program": "our DFT code", "energy_above_hull_meV_per_atom": 16, "magnetic_order": "none"}, "notes_on_the_results": {"notes": ["The remaining notes are on the crystal's structure and ground state.", "Another structure of this formula, one from OQMD in space group P4/nmm, lies 11 meV per atom below the crystal."]}, "run_times": {"this_property": ["Our DFT code, r²SCAN single point with Bader charges (5 atoms, 972 k-points): 16 s on 4 vCPUs (Intel Xeon)."]}}